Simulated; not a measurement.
{"step": "Ru(hfac)2* → Ru(CF3C(O)CC(CF3)O)(hfac)* + H*", "abbreviations": {"hfac": "hexafluoroacetylacetonate, C5HO2F6"}, "face": "Ru(0001)", "about": "Part of a network of reactions for the thermal atomic layer deposition of Ru on itself. The slab was cut from the crystal at rev-vdW-DF2's lattice (a = 2.711, c = 4.276 Å), and is 6.4 Å thick, with its lowest 50% of atoms held. In rev-vdW-DF2's tests of this slab with Cl, CO and an adatom, a finer k-mesh than the energies' moved an energy of adsorption by up to 0.01 eV (0.5%), a wider cell (where the site was the same) by 0.01 eV (0.6%), and more held layers by 0.07 eV (3.3%), where the percentages are of those energies' mean size.", "method": "Plane-wave PAW DFT in our DFT code. rev-vdW-DF2 made the structures and vibrations, from starts that learned potentials proposed, and r²SCAN+rVV10, optB88-vdW and RPBE are single points on those structures. optB88-vdW is close kin to rev-vdW-DF2, so their agreement shows little, and RPBE has no dispersion, so it binds large fragments too weakly. A star marks what is adsorbed. Each fragment is alone in its cell on a clean face, where a film that grows is crowded and rough. Energies are electronic, with no zero-point energy unless they say so. The slab is Ru100, with its lowest 50 atoms held, in a cell of 1.59 nm² by 25 Å, with a dipole correction. Its k-mesh is 2×2 shifted for structures and 3×3 shifted for energies, which are extrapolated from a Gaussian smearing of 0.2 eV. Each energy had a search for lower electronic states. rev-vdW-DF2's also tested for a magnet, and the other methods have spin only where it found one. Wavenumbers are with the slab held still, so by the reduced mass the stretch of a bond to one of its atoms is too low, by up to about half where that atom is much the lighter. Reactants and products are each at their lowest found, and apart, from runs that aren't among those timed here. Atoms count as bonded within 1.22 times the sum of their covalent radii plus 0.1 Å, and hollows of different stacking aren't told apart.", "search": "The learned potential PET-MAD began 18 scans and 40 guesses with the bonds half made, and refined the lowest, which it also tried at 24 other places. Another learned potential climbed from 32 copies of the lowest tops. DFT tried 4 of the lowest paths, and a lower one may exist. Moves between sites and conformers are taken to be faster than the step. One calculator jumped between all these structures, which is the likely cause of any warning on its trajectory's energy.", "known_errors": ["Against 15 barriers of small molecules on Ru, Rh, Ir and NiAl, derived from measurements (three are those of functionals that match molecular beams, one of them RPBE), the mean absolute error was 0.41 eV (46% of the mean size) in rev-vdW-DF2, 0.50 (55%) in r²SCAN+rVV10, 0.35 (39%) in optB88-vdW and 0.16 (18%) in RPBE. On average rev-vdW-DF2 put the 7 from the gas 0.56 eV (77%) too low, the 5 splittings on the surface 0.29 eV (31%) too low and the 3 recombinations 0.28 eV (22%) too high. In rev-vdW-DF2, 29 differences between them of over 0.2 eV (0.87 on average) were 58% off, and 86% had the right sign. So rev-vdW-DF2 missed our pass mark (0.2 eV and 25%, with differences under 50% off and 85% right in sign). RPBE met it. Trends between faces are barely tested. No measured case had a halogen, a precursor or a large ligand, or was on Mo or a silicide.", "In all 26 whole reactions that were checked against tabulated enthalpies (of metal halides, carbonyls and RuO₄), all four methods put the way from the gaseous precursor to the film too far uphill, by a mean 1.6 to 1.9 eV a molecule (47% to 57% of the mean size). Their spread doesn't show this error, and how it's shared among the steps is unknown.", "A random 162 steps were searched again on PET-MAD alone, about three times as hard and from another seed. In rev-vdW-DF2 its top was over 0.1 eV lower (about 14% of a typical barrier) in 24, and that much higher in 11. Only 10 of the lower ones were converged saddles that lead to the products, and those were at most 0.5 eV lower.", "As a test of the program alone, VASP made r²SCAN+rVV10 single points on the same structures for 1099 steps of smaller fragments without spin. Its barriers differed from our DFT code's by a mean 0.004 eV (0.6% of their mean size), and by at most 0.03."], "outcome": "The top is a saddle that was converged on DFT's forces, with a negative curvature along its mode. DFT relaxations from its two sides gave the structures before and after it. Those could stop at 0.05 eV/Å, so either may be a shelf and no true minimum.", "top_above_the_reactants_eV": {"rev-vdW-DF2": 1.32, "r²SCAN+rVV10": 1.53, "optB88-vdW": 1.39, "RPBE": 1.09, "range": "0.44 eV, 33% of their mean size (0.21 eV without RPBE)"}, "reaction_energy_eV": {"rev-vdW-DF2": 0.15, "r²SCAN+rVV10": 0.28, "optB88-vdW": 0.2, "RPBE": -0.18, "range": "0.46 eV, 227% of their mean size (0.13 eV without RPBE)", "signs": "differ, but only by RPBE's"}, "rates": {"about": "By transition-state theory, at kT/h over the highest in free energy of the top and the two sides, with no tunnelling, diffusion or count of equivalent paths. Where two fragments meet, a constant is per site, and is to be multiplied by both coverages. The adsorbate's atoms vibrate harmonically on a rigid slab, with imaginary modes and those under 50 cm⁻¹ raised to that, which understates the entropy of what is loosely bound.", "°C": [200, 300, 400], "forward": {"rev-vdW-DF2_zero_point_change_to_the_top_eV": -0.18, "rev-vdW-DF2_prefactor_over_the_top_at_300_°C_per_s": "3.2e+13", "log10_rate_constant_per_s": {"rev-vdW-DF2": [1.2, 3.4, 5.0], "r²SCAN+rVV10": [-1.1, 1.6, 3.4], "optB88-vdW": [0.4, 2.8, 4.5], "RPBE": [3.7, 5.5, 6.7], "range": [4.8, 3.9, 3.3], "range_without_RPBE": [2.3, 1.8, 1.6]}}, "backward": {"rev-vdW-DF2_zero_point_change_to_the_top_eV": -0.02, "rev-vdW-DF2_prefactor_over_the_top_at_300_°C_per_s": "1.3e+13", "log10_rate_constant_per_s": {"rev-vdW-DF2": [0.8, 3.0, 4.5], "r²SCAN+rVV10": [-0.1, 2.3, 3.9], "optB88-vdW": [0.6, 2.9, 4.4], "RPBE": [-0.2, 2.2, 3.8], "range": [1.0, 0.8, 0.7], "range_without_RPBE": [0.9, 0.7, 0.6]}}}, "in_rev-vdW-DF2": {"apart": {"Ru(hfac)2*": "Ru to 3 Ru; O to 1 Ru (×4); C to 1 Ru (×6)", "Ru(CF3C(O)CC(CF3)O)(hfac)*": "Ru to 3 Ru; O to 1 Ru (×4); C to 1 Ru (×4); C to 2 Ru", "H*": "H to 3 Ru"}, "along_the_path": {"before": {"eV_against_the_top_on_the_structures_mesh": -1.28, "parting_C18–H19_Å": 1.09, "bonded": "Ru to 3 Ru; O to 1 Ru (×4); C to 1 Ru (×5); C to 2 Ru"}, "top": {"eV_against_the_top_on_the_structures_mesh": 0.0, "parting_C18–H19_Å": 1.62, "bonded": "Ru to 3 Ru; O to 1 Ru (×3); C to 1 Ru (×4); C to 2 Ru; H to 1 Ru"}, "after": {"eV_against_the_top_on_the_structures_mesh": -0.68, "parting_C18–H19_Å": 2.83, "bonded": "Ru to 3 Ru; O to 1 Ru (×3); C to 1 Ru (×4); C to 3 Ru; H to 3 Ru"}}, "at_the_top": {"bonds_to_the_slab_Å": {"Ru1–Ru(s)": [2.56, 2.61, 2.78], "O2–Ru(s)": [2.06], "C3–Ru(s)": [2.18], "C4–Ru(s)": [2.22], "C6–Ru(s)": [2.17], "O7–Ru(s)": [2.21], "O16–Ru(s)": [2.23], "C17–Ru(s)": [2.14], "C18–Ru(s)": [2.11, 2.17], "H19–Ru(s)": [1.67]}, "own_bonds_Å": {"Ru1–O2": 2.04, "O2–C3": 1.42, "C3–C4": 1.47, "C4–C6": 1.44, "Ru1–O7": 2.02, "C6–O7": 1.38, "C6–C8": 1.52, "C8–F9": 1.35, "C8–F10": 1.36, "C8–F11": 1.37, "C3–C12": 1.53, "C12–F13": 1.35, "C12–F14": 1.36, "C12–F15": 1.35, "Ru1–O16": 2.11, "O16–C17": 1.44, "C17–C18": 1.54, "C18–C20": 1.45, "Ru1–O21": 2.02, "C20–O21": 1.27, "C20–C22": 1.54, "C22–F23": 1.36, "C22–F24": 1.34, "C22–F25": 1.35, "C17–C26": 1.52, "C26–F27": 1.36, "C26–F28": 1.37, "C26–F29": 1.35}, "bader_charge_e": -1.87, "bader_charges_e": {"Ru1": 0.97, "O2": -0.96, "C3": 0.38, "C4": -0.12, "C6": 0.46, "O7": -0.99, "C8": 1.72, "F9": -0.61, "F10": -0.64, "F11": -0.63, "C12": 1.74, "F13": -0.64, "F14": -0.61, "F15": -0.64, "O16": -0.95, "C17": 0.34, "C18": -0.26, "C20": 0.79, "O21": -1.03, "C22": 1.78, "F23": -0.64, "F24": -0.61, "F25": -0.62, "C26": 1.72, "F27": -0.64, "F28": -0.62, "F29": -0.63}, "work_function_eV": {"clean": 5.29, "with_it": 5.58}, "d_band_centre_of_the_bonded_atoms_when_clean_eV": -1.46, "largest_move_of_a_slab_atom_Å": 0.16, "wavenumbers_cm-1": "925i 32 39 55 57 60 62 63 66 70 74 76 85 92 131 134 151 166 175 193 200 209 216 233 250 255 266 271 275 318 343 345 357 377 394 407 427 463 469 485 487 496 505 510 512 517 522 565 573 576 586 615 628 639 659 675 683 728 738 764 765 775 843 876 895 942 944 969 1038 1041 1049 1057 1087 1088 1092 1104 1136 1140 1172 1185 1213 1236 1238 1386 1419 1798 3034", "structure_Å": "Ru1 0.00 0.00 2.11; O2 1.65 -1.19 1.92; C3 1.75 -2.60 2.05; C4 0.49 -3.35 2.13; H5 0.62 -4.36 2.55; C6 -0.87 -2.87 2.17; O7 -1.29 -1.56 2.23; C8 -1.84 -3.70 3.00; F9 -1.77 -3.37 4.31; F10 -1.63 -5.03 2.90; F11 -3.14 -3.46 2.62; C12 2.72 -2.90 3.19; F13 3.93 -2.30 3.02; F14 2.23 -2.46 4.38; F15 2.94 -4.23 3.32; O16 1.34 1.62 2.05; C17 0.73 2.92 1.95; C18 -0.78 2.84 1.71; H19 -1.29 4.38 1.62; C20 -1.59 2.26 2.77; O21 -1.39 1.06 3.12; C22 -2.60 3.03 3.64; F23 -3.86 2.96 3.11; F24 -2.65 2.51 4.87; F25 -2.27 4.34 3.74; C26 1.18 3.72 3.17; F27 0.70 4.99 3.14; F28 0.74 3.16 4.33; F29 2.53 3.80 3.25; Ru(s) -1.74 -0.93 0.16; Ru(s) 1.08 -0.90 -0.03; Ru(s) -0.48 1.50 0.03; Ru(s) 2.33 -3.23 0.05; Ru(s) -0.42 -3.35 0.10; Ru(s) 2.33 1.46 0.05; Ru(s) 1.01 3.77 0.01; Ru(s) -1.69 3.83 0.09"}}, "notes": ["Whatever has over nine atoms other than H is in a wider cell than the rest. Each energy is taken against its own cell's clean slab."], "run_times": ["a search for a fragment's poses with the learned potential PET-MAD (129 atoms): 2,296 s on 16 vCPUs (Intel Xeon).", "a search for a step's saddles with the learned potential PET-MAD (129 atoms): 2,173 s on 16 vCPUs (Intel Xeon).", "rev-vdW-DF2 search for a saddle and its ends in our DFT code, with the learned potential PET-MAD choosing the steps, 2 runs (129 atoms): 2,821 to 10,262 s each on 16 vCPUs (Intel Xeon).", "rev-vdW-DF2 relaxation of a slab in our DFT code (100 atoms): 82 s on 16 vCPUs (AMD EPYC).", "rev-vdW-DF2 single point on a slab in our DFT code, with a search for lower electronic states, 3 runs (100 to 129 atoms): 47 to 1,663 s each on 16 vCPUs (AMD EPYC, Intel Xeon).", "r²SCAN+rVV10 single point on a slab in our DFT code, with a search for lower electronic states, 2 runs (100 to 129 atoms): 266 to 553 s each on 16 vCPUs (AMD EPYC).", "optB88-vdW single point on a slab in our DFT code, with a search for lower electronic states, 2 runs (100 to 129 atoms): 78 to 126 s each on 16 vCPUs (AMD EPYC).", "RPBE single point on a slab in our DFT code, with a search for lower electronic states, 2 runs (100 to 129 atoms): 54 to 105 s each on 16 vCPUs (AMD EPYC).", "searches for saddles and their ends with a learned potential, and not DFT (129 atoms): 21 s on one shared H100.", "rev-vdW-DF2 force constants of an adsorbate by finite differences in our DFT code, 5 runs (129 atoms): 1,377 to 2,490 s each on 16 vCPUs (AMD EPYC, Intel Xeon)."]}